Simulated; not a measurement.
{"formula": "RbKAs", "space_group": "Pmma", "property": "relaxed structure and formation energy", "method": {"name": "r²SCAN+rVV10", "program": "dft", "known_error": "On compounds with a large volume per atom in our tests, it missed measured formation enthalpies by 0.06 eV per atom and volumes by 1.7% on average. Its competing phases and elements may have used any of our builds. Put on one zero, their energies agreed within 0.13 meV per atom in nine of ten, but about one magnetic run in fifty ended in another state."}, "notes": ["A learned potential took the relaxation's first steps, and DFT finished it. No distortion of lower symmetry was looked for, except any that an order of spins or orbitals brings, so the crystal may be unstable against one.", "The hull is built from a list of measured and predicted phases of these elements, in the same method. Most of those were relaxed by a learned potential and then loosely by DFT, which in a few left the potential's cell as it was.", "The states at the Fermi level are averaged over about 0.1 eV.", "A label such as Rb1 counts that element's sites, in the structure's order.", "The formation energy is relative to bcc Rb, bcc K and grey As.", "Our list of phases has no other structure of this formula, so none was compared."], "caution": "Some of these results are doubtful; see the notes after them.", "values": {"formation_energy_eV_per_atom": -0.451, "energy_above_hull_meV_per_atom": 55, "cohesive_energy_eV_per_atom": 2.06, "band_gap_eV": 0.0, "states_at_fermi_level_per_eV_per_atom": 0.6, "unenhanced_sommerfeld_coefficient_mJ_per_K2_per_mol_of_atoms": 1.41, "density_g_per_cm3": 2.88, "volume_Å3_per_atom": 38.39, "magnetic_order": "ferromagnetic", "kind_of_order_is_decided_in_this_method": false, "net_moment_μB_per_formula_unit": 0.33, "dimensions_of_bonding": 3, "is_polar": false, "nearest_neighbours_Å": {"As–As": 2.42, "K–As": 3.36, "Rb–As": 3.5}, "neighbours": {"Rb1": "5 As (1 at 3.64 and 4 at 3.75 Å) [RbAs₅ square pyramid]", "Rb2": "5 As (2 at 3.50, 2 at 3.56 and 1 at 3.64 Å)", "K1": "4 As (2 at 3.43 and 2 at 3.47 Å) [KAs₄ tetrahedron, angles 94 to 116°]", "K2": "3 As (1 at 3.36 and 2 at 3.38 Å) [KAs₃, with angles of 104 and 116°]", "As1": "6 K (4 at 3.38 and 2 at 3.47 Å) and 3 Rb at 3.64 Å", "As2": "1 As at 2.42 Å, 2 K at 3.36 and 3.43 Å and 6 Rb (2 at 3.50, 2 at 3.56 and 2 at 3.75 Å)"}, "shortest_distances_of_other_pairs_Å": {"K–K": 3.5, "Rb–K": 3.93, "Rb–Rb": 3.94}, "lowest_mixture_of_other_formulas": [{"formula": "Rb5As4", "space_group": "C2/m", "share_of_atoms": 0.429, "formation_energy_eV_per_atom": -0.565, "structure_is_by_analogy": true}, {"formula": "RbK2As", "space_group": "Fm-3m", "share_of_atoms": 0.381, "formation_energy_eV_per_atom": -0.459, "structure_is_by_analogy": true}, {"formula": "K3As", "space_group": "P6_3/mmc", "share_of_atoms": 0.191, "formation_energy_eV_per_atom": -0.468, "structure_is_from": "the Materials Project"}], "energy_above_that_mixture_meV_per_atom": 55}, "structure": {"cell": {"a": 14.473, "b": 5.343, "c": 8.935}, "sites": [["Rb", "2e", 0.25, 0, 0.1399], ["Rb", "4i", 0.0508, 0, 0.7957], ["K", "2f", 0.25, 0.5, 0.795], ["K", "4j", 0.1293, 0.5, 0.4225], ["As", "2e", 0.25, 0, 0.5472], ["As", "4j", 0.0759, 0.5, 0.0561]], "relaxed_in": "r²SCAN+rVV10", "before_relaxation": {"source": "a calculated one from the Alexandria database", "space_group": "Pmma", "cell": {"a": 14.91, "b": 5.392, "c": 9.121}, "sites": [["Rb", "2e", 0.25, 0, 0.1432], ["Rb", "4i", 0.0514, 0, 0.795], ["K", "2f", 0.25, 0.5, 0.7943], ["K", "4j", 0.1298, 0.5, 0.4228], ["As", "2e", 0.25, 0, 0.5466], ["As", "4j", 0.0749, 0.5, 0.0555]]}}, "notes_on_the_results": {"notes": ["The magnetic order is undecided, since the lowest states are too close to rank with confidence. DFT often gives a metal weak moments that the real one lacks, so this one's may not be real."]}, "run_times": {"relaxation_and_ground_state": ["The learned potential PET-MAD, first guess at the structure, which DFT may not use (18 atoms): 12 s on 4 vCPUs (Intel Xeon).", "r²SCAN+rVV10 single point (18 atoms, 12 k-points, spin-polarised): 51 s on 4 vCPUs (Intel Xeon).", "r²SCAN+rVV10 single point, 19 runs (light settings): from 11 s (18 atoms, 48 k-points) to 50 s (36 atoms, 24 k-points, spin-polarised) on 16 vCPUs, summing to 9.5 min.", "r²SCAN+rVV10 relaxation, 4 runs (spin-polarised): from 34 s (18 atoms, 60 k-points, 9 steps) to 1.8 min (36 atoms, 72 k-points, 2 steps) on 16 vCPUs, summing to 5.1 min.", "r²SCAN+rVV10 single point with band energies, 2 runs (18 atoms, 144 k-points, spin-polarised): 49 s (bands at 15 k-points) and 99 s (bands at 90 k-points) on 16 vCPUs (Intel Xeon).", "Together these used 4.6 vCPU-hours."]}}